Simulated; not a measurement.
{"formula": "Pd8TeSe2", "space_group": "C2/m", "property": "relaxed structure and formation energy", "method": {"name": "r²SCAN", "program": "dft", "known_error": "On compounds other than oxides and halides in our tests, it missed measured formation enthalpies by 0.06 eV per atom and volumes by 1.6% on average. Its competing phases and elements may have used any of our builds. Put on one zero, their energies agreed within 0.13 meV per atom in nine of ten, but about one magnetic run in fifty ended in another state."}, "notes": ["A learned potential took the relaxation's first steps, and DFT finished it. No distortion of lower symmetry was looked for, except any that an order of spins or orbitals brings, so the crystal may be unstable against one.", "The values with spin–orbit coupling rest on a further run, with no atom moved. All the others leave it out.", "The hull is built from a list of measured and predicted phases of these elements, in the same method. Most of those were relaxed by a learned potential and then loosely by DFT, which in a few left the potential's cell as it was.", "In our tests the cohesive energies of 22 transition metals missed by 0.4 eV per atom on average, and a compound carries its elements' errors in proportion.", "The states at the Fermi level are averaged over about 0.1 eV.", "A label such as Pd1 counts that element's sites, in the structure's order.", "Our list of phases has no other structure of this formula, so none was compared."], "structure": {"cell": {"a": 14.392, "b": 4.267, "c": 6.568, "beta": 115.66}, "sites": [["Pd", "4i", 0.0885, 0, 0.4588], ["Pd", "4i", 0.1778, 0, 0.9535], ["Pd", "4i", 0.3139, 0, 0.7069], ["Pd", "4i", 0.4637, 0, 0.2028], ["Te", "2a", 0, 0, 0], ["Se", "4i", 0.3223, 0, 0.3364]], "relaxed_in": "r²SCAN", "before_relaxation": {"source": "a calculated one from the Alexandria database", "space_group": "C2/m", "cell": {"a": 14.621, "b": 4.239, "c": 6.534, "beta": 113.68}, "sites": [["Pd", "4i", 0.0928, 0, 0.4645], ["Pd", "4i", 0.1756, 0, 0.9538], ["Pd", "4i", 0.3192, 0, 0.7205], ["Pd", "4i", 0.4669, 0, 0.2285], ["Te", "2a", 0, 0, 0], ["Se", "4i", 0.3169, 0, 0.3316]]}}, "values": {"formation_energy_eV_per_atom": -0.19, "energy_above_hull_meV_per_atom": 72, "cohesive_energy_eV_per_atom": 3.84, "band_gap_eV": 0.0, "states_at_fermi_level_per_eV_per_atom": 0.48, "unenhanced_sommerfeld_coefficient_mJ_per_K2_per_mol_of_atoms": 1.12, "density_g_per_cm3": 10.39, "volume_Å3_per_atom": 16.52, "magnetic_order": "none", "formation_energy_with_spin_orbit_eV_per_atom": -0.183, "band_gap_with_spin_orbit_eV": 0.0, "states_at_fermi_level_with_spin_orbit_per_eV_per_atom": 0.48, "dimensions_of_bonding": 3, "is_polar": false, "nearest_neighbours_Å": {"Pd–Se": 2.47, "Pd–Te": 2.68}, "neighbours": {"Pd1": "2 Se at 2.55 Å, 1 Te at 2.72 Å and 7 Pd at 2.82 to 3.01 Å", "Pd2": "3 Se (1 at 2.47 and 2 at 2.86 Å), 1 Te at 2.70 Å and 8 Pd at 2.82 to 3.05 Å", "Pd3": "3 Se (1 at 2.49 and 2 at 2.83 Å), 10 Pd at 2.93 to 3.32 Å and 2 Te at 3.31 Å", "Pd4": "1 Se at 2.54 Å, 2 Te at 2.68 Å and 6 Pd at 2.82 to 3.03 Å [1 more Se at 3.25 Å]", "Te": "12 Pd (8 at 2.68 to 2.72 and 4 at 3.31 Å)", "Se": "9 Pd at 2.47 to 2.86 Å"}, "lowest_mixture_of_other_formulas": [{"formula": "Pd5Te", "space_group": "C2/m", "share_of_atoms": 0.545, "formation_energy_eV_per_atom": -0.208, "structure_is_by_analogy": true}, {"formula": "Pd7Se4", "space_group": "P2_12_12", "share_of_atoms": 0.297, "formation_energy_eV_per_atom": -0.302, "structure_is_from": "the Materials Project"}, {"formula": "Pd17Se15", "space_group": "Pm-3m", "share_of_atoms": 0.157, "formation_energy_eV_per_atom": -0.375, "structure_is_from": "the Materials Project"}], "energy_above_that_mixture_meV_per_atom": 72}, "notes_on_the_results": {"notes": ["Through its 1 to 2 Te and 1 to 3 Se, each Pd shares edges with 4 to 13 Pd, and corners with 19 to 20 Pd (Pd–Te/Se–Pd 63 to 180°).", "The formation energy is relative to fcc Pd (ferromagnetic in r²SCAN, unlike the real metal; the moments lower that metal by about 10 meV per Pd atom), trigonal Te and trigonal Se.", "No lower state came from starting with parallel spins."]}, "run_times": {"relaxation_and_ground_state": ["The learned potential PET-MAD, first guess at the structure, which DFT may not use (11 atoms): 14 s on 4 vCPUs (AMD EPYC).", "r²SCAN single point, 2 runs (11 atoms): 26 s (192 k-points, light settings) and 29 s (48 k-points, spin-polarised) on 4 vCPUs (Intel Xeon).", "r²SCAN single point, 3 runs (11 atoms): from 6 s (192 k-points, spin-polarised, light settings) to 25 s (480 k-points) on 16 vCPUs, summing to 43 s.", "r²SCAN relaxation (11 atoms, 243 k-points, 8 steps): 30 s on 16 vCPUs (Intel Xeon).", "r²SCAN single point with band energies (11 atoms, 243 k-points, bands at 338 k-points): 27 s on 16 vCPUs (Intel Xeon).", "r²SCAN single point with density of states (11 atoms, 135 k-points, 1,080-point k-mesh for the density of states): 16 s on 16 vCPUs (Intel Xeon).", "r²SCAN+SOC single point with density of states (11 atoms, 135 k-points, 1,080-point k-mesh for the density of states): 75 s on 16 vCPUs (Intel Xeon).", "Together these used 56 vCPU-minutes."]}}